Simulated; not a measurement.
{"formula": "KPr(CO3)2", "space_group": "C2/c", "property": "effective masses", "method": {"name": "r²SCAN without spin–orbit coupling or phonons, as the bare bands' conductivity masses, averaged over each edge's carriers at 300 K", "program": "Our DFT code and BoltzTraP2 26.3.1"}, "notes": ["A carrier's mass is the harmonic mean over directions.", "The distance to the next band is the least at one k-point, among the states within 0.1 eV of the edge.", "Real 4f levels, which are left out, can lie within the gap, and then take the place of a band edge.", "Coordinates of k are in the reciprocal axes of the conventional cell.", "The remaining notes are on the crystal's structure and ground state.", "Pr is calculated as trivalent, with its 4f electrons held in the core, so their moment and levels are left out. Its PAW file is pslibrary's, regenerated with an added f projector that was set by agreement with VASP.", "Pr's filled 4f level can really lie above the anions' bands, and narrow the gap greatly.", "The gap in r²SCAN is usually too narrow, unless a real 4f level lies inside it."], "caution": "Some of these results are doubtful; see the notes after them.", "structure": {"cell": {"a": 8.665, "b": 9.88, "c": 7.1, "beta": 111.64}, "sites": [["K", "4e", 0, 0.1299, 0.25], ["Pr", "4e", 0, 0.602, 0.25], ["C", "8f", 0.2366, 0.3822, 0.2705], ["O", "8f", 0.0939, 0.3853, 0.1192], ["O", "8f", 0.1706, 0.2213, 0.699], ["O", "8f", 0.2248, 0.0148, 0.6114]], "relaxed_in": "r²SCAN", "starting_structure": "a calculated one from the Alexandria database"}, "values": {"electron_mass_mₑ": 1.4, "electron_masses_by_direction_mₑ": {"normal to the bc plane": 0.98, "along b": 1.1, "along c": 4.5}, "electron_density_of_states_mass_mₑ": 1.6, "effective_density_of_conduction_states_at_300_K_per_cm3": 5.2e+19, "conduction_bottom_at": "zone-boundary point k = (0, 1, 0)", "distance_to_the_next_conduction_band_eV": 0.24, "hole_mass_mₑ": 5.2, "hole_masses_by_direction_mₑ": {"at 17° from [101]": 3.1, "along b": 5.2, "at 5° from [10−1]": 17}, "hole_density_of_states_mass_mₑ": 6.7, "effective_density_of_valence_states_at_300_K_per_cm3": 4.3e+20, "valence_top_at": "zone-boundary point k = (0, 1, 0)", "distance_to_the_next_valence_band_eV": 0.2}, "ground_state": {"method": "r²SCAN", "program": "our DFT code", "energy_above_hull_meV_per_atom": 0, "magnetic_order_without_4f_moments": "none"}, "notes_on_the_results": {"on_the_method": {"known_error": "We have no test on bands as narrow as its holes', whose masses depend strongly on the functional, and whose real carriers often hop as small polarons."}}, "run_times": {"this_property": ["Our DFT code, r²SCAN single point with band energies, 5 runs (20 atoms, 36 k-points): from 4 s (bands at 72 k-points) to 25 s (bands at 279 k-points) on 16 vCPUs, summing to 79 s.", "BoltzTraP2, band interpolation and Boltzmann transport (20 atoms, 6 bands, 590 irreducible k-points): 8 s on 4 vCPUs (Intel Xeon).", "Together these used 22 vCPU-minutes."]}}